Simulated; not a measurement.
{"formula": "PbCu2O2", "space_group": "C2/c", "property": "relaxed structure and ground state", "method": {"name": "AM05", "program": "VASP 6.6.1", "in_general": "The crystal is relaxed with density functional theory in VASP, a plane-wave PAW code, using AM05, a GGA functional, with spin. DFT starts from a learned potential's guess (PET-MAD or PET-OMat) where that lies near the starting structure, and from the starting structure too where the guess goes far. A few collinear magnetic orders are tried wherever a moment survives, and the relaxation keeps the starting symmetry unless such an order lowers it. All this is at 0 K, for perfectly ordered crystals, without zero-point energy, spin–orbit coupling, a Hubbard U or long-range dispersion forces. VASP gives the energies, forces and stresses, and our own optimiser moves the atoms and the cell, with the stress corrected for the finite cutoff.", "caveats": ["Spin–orbit coupling, which is left out, may narrow or close this gap. In our tests on 186 insulators with lead, pooled over methods from PBE and r²SCAN to hybrids and G₀W₀, it took 0.3 eV off the gap in the median, and up to 1.4."]}, "structure": {"cell": {"a": 8.107, "b": 8.249, "c": 6.04, "beta": 132.73}, "sites": [["Pb", "4e", 0, 0.3806, 0.25], ["Cu", "4a", 0, 0, 0], ["Cu", "4c", 0.25, 0.25, 0], ["O", "8f", 0.174, 0.1805, 0.21]], "relaxed_in": "AM05", "starting_structure": "a measured one from the Crystallography Open Database", "before_relaxation": {"space_group": "C2/c", "cell": {"a": 8.222, "b": 8.289, "c": 6.015, "beta": 132.62}, "sites": [["Pb", "4e", 0, 0.3725, 0.25], ["Cu", "4a", 0, 0, 0], ["Cu", "4c", 0.25, 0.25, 0], ["O", "8f", 0.1708, 0.1833, 0.2101]]}}, "values": {"volume_Å3_per_atom": 14.83, "density_g_per_cm3": 8.2, "band_gap_eV": 0.53, "least_direct_gap_eV": 0.76, "magnetic_order": "none"}, "measured": ["Measured at an unlisted temperature: a = 8.222 Å, b = 8.289 Å, c = 6.015 Å and β = 132.62° (Szillat and Teske, Zeitschrift für anorganische und allgemeine Chemie 620, 1307, 1994; COD 1535315). The relaxed volume is 1.6% smaller. In the measured cell, the relaxed fractional coordinates put every atom within 0.07 Å of its measured place."], "notes_on_the_results": {"notes": ["Relaxed PbCu₂O₂: space group C2/c, 10 atoms in the primitive cell, 14.83 Å³ per atom, 8.20 g/cm³", "Neighbours: Pb has 4 O (2 at 2.29 and 2 at 2.49 Å) [PbO₄, all to one side, with angles of 79, 84, 88 and 157°]. Cu1 has 2 O at 1.84 Å (180° apart) and 2 Cu at 2.89 Å. Cu2 has 2 O at 1.84 Å (180° apart) and 2 Cu at 2.89 Å. O has 2 Cu at 1.84 Å (104° apart) and 2 Pb at 2.29 and 2.49 Å. The shortest Pb–Cu distance is 3.37 Å and Pb–Pb 3.61 Å.", "Elemental O couldn't be calculated in AM05, so there is no formation energy.", "Magnetism: no moments survive from a start with parallel spins.", "Band gap (AM05): 0.53 eV, indirect, from a point near k = (0.28, 0.01, −0.44) to the zone-boundary point k = (0, 1, 0). The least direct gap is 0.76 eV, at the zone-boundary point k = (0, 1, 0). Spin–orbit coupling, which is left out, may narrow or close this gap. In our tests on 186 insulators with lead, pooled over methods from PBE and r²SCAN to hybrids and G₀W₀, it took 0.3 eV off the gap in the median, and up to 1.4. Here k is in the reciprocal axes of the conventional cell."]}, "run_times": {"this_calculation": ["VASP, AM05 single point, 3 runs (10 atoms): from 48 s (32 k-points, spin-polarised, light settings) to 66 s (5×5×5 k-mesh) on 16 vCPUs, summing to 2.8 min.", "The learned potential PET-OMat, finite-difference Hessian to precondition DFT's relaxation (10 atoms): 9 s on 4 vCPUs (AMD EPYC).", "VASP, AM05 relaxation (10 atoms, 4×4×4 k-mesh, 4 steps): 1.8 min on 16 vCPUs (Intel Xeon).", "VASP, AM05 single point with band energies (10 atoms, 5×5×5 k-mesh, bands at 330 k-points): 3.9 min on 16 vCPUs (Intel Xeon).", "Together these used 2.3 vCPU-hours."]}}